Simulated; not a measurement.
{"material": "amorphous SiO₂/largely crystalline HfO₂ with an oxide layer of Pb", "family": "dipole layers between amorphous silica and largely crystalline hafnia", "design": {"dopant": "Pb", "codopant": null, "share": 50}, "added_cations_1e14_per_cm2": {"Pb": 7.26}, "method": "Learned potentials made this structure. NEP89 quenched the two films, and PET-MAD relaxed them, and then, with every mass set to 25 u, melted the middle of the stack at 5000 K, held it at 3200 K for 4.5 ps, cooled it to 1400 K in 9 ps and then to 100 K, and relaxed it. r²SCAN at 500 eV (PAW, Γ point, dipole correction) then relaxed it for up to 12 steps, towards 0.12 eV/Å. Atoms tagged 0 stayed where the potentials put them, and those tagged 2 moved as one body. The undoped stacks' and crystalline oxides' values were calculated beforehand in the DFT code, with the same PAW files. A threshold shift is the vacuum step of a blank, which is the same stack with a layer of HfO₂, less this stack's.", "check_against_measurements": "This method missed its check: for six elements, differences between mean shifts were 0.32 V off, where 0.25 was allowed and predicting no change gives 0.44. That supports a large change's direction, and not its size. The other quantities are unchecked. No measured shift was compared for Pb.", "limits": "There is no silicon channel, gate metal or fixed charge, and the layer was put at the interface by hand. The potentials have no explicit long-range electrostatics. PET-MAD's energies favour large dipoles more than r²SCAN's do, so it probably exaggerates differences between layers. The slab's free faces can set its gap. The melt's height is fixed by an assumed volume for each oxide, which the added thickness mostly repeats.", "note": "This is one small glass. Its step scatters from glass to glass by 0.6 to 1.2 V, depending on the layer, so only the mean of many is a prediction. A state's shares are as the DFT code divides it among the atoms, and another division would give other shares.", "zero_of_the_shifts": "The blank only adds HfO₂ to HfO₂, which should shift nothing, yet its vacuum step lies 0.26 ± 0.05 V from that of the stack with no layer, for an unknown cause. So the zero of these shifts is unsure by about that much, and those from the blank were mostly more negative than the measured ones.", "threshold_shift_of_all_cells_V": {"mean": -0.876, "standard_error": 0.071, "cells": 128, "mean_from_the_stack_with_no_layer": -0.611}, "r2SCAN": {"vacuum_step_hafnia_less_silica_eV": -0.638, "slab_gap_eV": 3.401, "highest_filled_state_shares": {"O": 0.72, "Si": 0.01, "Hf": 0.02, "Pb": 0.25}, "lowest_empty_state_shares": {"O": 0.39, "Si": 0.01, "Hf": 0.05, "Pb": 0.55}, "threshold_shift_V": -0.338, "largest_force_left_eV_per_angstrom": 0.082, "dopants": {"Pb": {"effective_coordination_number": 3.1, "oxygen_bond_angstrom": 2.3, "share_of_its_oxygens_on_Si": 0.3, "share_of_its_oxygens_on_Hf": 0.7}}, "Si_O_Si_bridges": 45, "oxygens_on_one_Si": 6, "O_O_bonds": 0}, "structure_from_the_learned_potentials": {"cell_angstrom": [10.5, 10.5, 30.0], "elements": "O O O O O O Si O Si Si Si O O O O O Si Si Si O O O O O O Si Si Si O O O Si O O O O Si O O O O Si O O O O Si Si O O Si Si O O Si O O O O O Si Si Si Si O O O Si O O O Si O O Hf O O Hf O Hf O O O Hf O Hf O O O O Hf O Hf Hf Hf Hf O O O O O O Hf O O O Hf O Hf O O O O Hf O O Hf Hf O O O Hf O O Hf O Hf O O O Hf Hf O O O Hf Hf O O O O Hf O O O O Pb Pb Pb O O O Pb Pb O Pb Pb Pb O O", "tags": "1011100110110100010100100110001000010111100100001000111100111110010101012111221222212211122121112112112221111211222212122112211221112212211122211111111111111111", "positions_angstrom": [[7.727, 2.622, 9.881], [5.072, 6.774, 6.612], [5.762, 5.724, 9.882], [7.795, 4.312, 11.757], [0.53, 8.32, 12.121], [7.881, 7.636, 6.274], [1.552, 8.604, 6.617], [6.002, 8.161, 11.109], [4.185, 5.301, 9.91], [4.148, 9.952, 6.449], [8.384, 0.15, 11.75], [3.548, 6.344, 10.949], [2.979, 3.093, 6.519], [1.211, 1.877, 14.356], [3.766, 5.393, 8.341], [9.77, 1.144, 8.706], [4.413, 2.364, 6.75], [6.39, 8.636, 12.652], [8.202, 1.289, 9.11], [3.781, 3.799, 10.404], [1.189, 4.68, 8.101], [5.832, 3.13, 6.442], [1.957, 0.028, 12.539], [2.469, 7.542, 7.481], [9.342, 5.638, 5.553], [0.635, 6.752, 11.744], [4.078, 2.459, 11.262], [9.357, 4.074, 6.0], [6.7, 7.83, 8.466], [0.802, 9.751, 7.48], [0.922, 6.599, 10.134], [0.252, 5.694, 8.962], [4.373, 0.968, 5.902], [9.897, 6.681, 7.961], [2.63, 5.498, 6.018], [8.027, 6.698, 10.414], [3.447, 0.871, 8.903], [5.658, 2.65, 11.659], [0.853, 9.888, 10.076], [3.251, 2.319, 12.64], [9.74, 6.0, 12.155], [7.42, 2.819, 6.722], [1.883, 1.278, 8.72], [4.159, 5.272, 13.37], [0.444, 3.66, 5.912], [4.423, 2.023, 8.339], [1.805, 4.212, 6.644], [0.62, 0.262, 8.72], [7.872, 9.35, 12.501], [3.784, 10.035, 8.042], [9.432, 7.019, 6.421], [6.34, 7.835, 6.888], [5.511, 9.874, 13.284], [9.696, 4.767, 9.837], [6.551, 7.155, 9.954], [1.699, 5.972, 12.666], [8.34, 2.939, 5.314], [7.462, 1.465, 7.655], [3.406, 7.883, 13.104], [3.825, 1.039, 10.482], [2.446, 1.202, 13.59], [8.763, 5.405, 11.003], [3.31, 6.374, 12.587], [3.541, 6.37, 7.067], [8.438, 3.956, 7.398], [7.927, 0.081, 10.167], [2.795, 9.296, 5.744], [7.227, 2.839, 11.388], [5.598, 9.187, 6.324], [9.963, 0.281, 12.011], [0.24, 7.899, 5.878], [0.772, 9.856, 11.696], [7.805, 3.127, 22.668], [8.867, 1.331, 21.111], [10.141, 4.55, 19.192], [6.539, 8.481, 20.685], [7.804, 10.128, 22.668], [3.966, 1.374, 23.165], [3.679, 4.922, 21.125], [1.301, 6.622, 24.26], [7.848, 1.376, 24.625], [10.333, 6.624, 22.866], [10.332, 3.124, 22.868], [7.599, 2.993, 20.575], [2.595, 4.873, 24.636], [1.301, 3.122, 24.261], [0.996, 2.914, 19.427], [1.468, 5.404, 19.632], [6.471, 6.815, 18.761], [7.848, 4.875, 24.623], [6.555, 3.122, 24.255], [8.681, 3.098, 18.969], [9.218, 4.874, 23.152], [2.54, 10.018, 20.478], [2.736, 3.294, 20.33], [8.434, 3.061, 16.78], [0.155, 1.373, 24.681], [8.832, 9.781, 18.884], [6.504, 1.322, 20.053], [5.409, 1.372, 24.686], [8.705, 3.353, 14.879], [6.874, 1.272, 16.33], [1.301, 10.122, 24.261], [0.154, 4.874, 24.682], [2.555, 6.626, 22.679], [9.013, 4.801, 21.009], [7.757, 10.186, 20.554], [6.544, 4.726, 20.193], [5.188, 8.384, 19.227], [10.331, 10.123, 22.869], [0.594, 7.883, 17.494], [3.35, 1.422, 20.857], [5.079, 10.123, 22.873], [6.555, 6.622, 24.254], [2.596, 1.376, 24.637], [5.408, 8.372, 24.686], [7.996, 10.259, 17.076], [9.218, 1.373, 23.153], [9.283, 6.566, 19.143], [2.553, 3.128, 22.678], [7.806, 6.627, 22.668], [5.466, 5.048, 18.318], [8.478, 8.814, 15.946], [2.596, 8.375, 24.634], [3.968, 8.373, 23.163], [3.916, 3.717, 18.762], [7.725, 6.582, 20.434], [5.408, 4.873, 24.686], [7.847, 8.374, 24.622], [6.291, 9.708, 18.142], [10.359, 8.45, 19.268], [2.688, 6.638, 20.591], [0.154, 8.372, 24.683], [5.079, 3.123, 22.873], [6.333, 7.469, 13.744], [6.555, 10.122, 24.255], [9.219, 8.373, 23.152], [6.69, 3.96, 17.276], [3.874, 8.381, 21.019], [9.042, 8.388, 21.023], [5.08, 6.622, 22.871], [3.966, 4.872, 23.164], [2.553, 10.129, 22.678], [0.943, 10.319, 19.333], [3.816, 6.787, 18.881], [7.869, 1.63, 12.309], [5.946, 5.385, 14.587], [1.048, 1.323, 17.639], [9.728, 7.065, 15.956], [9.423, 1.253, 17.025], [3.53, 0.618, 14.656], [3.764, 9.87, 18.926], [4.225, 8.795, 14.839], [10.226, 3.174, 13.382], [1.363, 8.177, 20.572], [5.704, 1.464, 14.278], [5.077, 1.242, 18.19], [2.519, 5.899, 17.155], [4.674, 5.759, 16.546], [9.936, 4.454, 17.223]]}, "structure_after_r2SCAN": {"cell_angstrom": [10.5, 10.5, 30.0], "elements": "O O O O O O Si O Si Si Si O O O O O Si Si Si O O O O O O Si Si Si O O O Si O O O O Si O O O O Si O O O O Si Si O O Si Si O O Si O O O O O Si Si Si Si O O O Si O O O Si O O Hf O O Hf O Hf O O O Hf O Hf O O O O Hf O Hf Hf Hf Hf O O O O O O Hf O O O Hf O Hf O O O O Hf O O Hf Hf O O O Hf O O Hf O Hf O O O Hf Hf O O O Hf Hf O O O O Hf O O O O Pb Pb Pb O O O Pb Pb O Pb Pb Pb O O", "tags": "1011100110110100010100100110001000010111100100001000111100111110010101012111221222212211122121112112112221111211222212122112211221112212211122211111111111111111", "positions_angstrom": [[7.736, 2.618, 9.872], [5.072, 6.774, 6.612], [5.767, 5.691, 9.876], [7.83, 4.282, 11.746], [0.538, 8.304, 12.114], [7.881, 7.636, 6.274], [1.552, 8.604, 6.617], [5.986, 8.15, 11.048], [4.182, 5.29, 9.907], [4.148, 9.952, 6.449], [8.38, 0.108, 11.707], [3.541, 6.369, 10.901], [2.979, 3.093, 6.519], [1.279, 1.836, 14.324], [3.766, 5.393, 8.341], [9.77, 1.144, 8.706], [4.413, 2.364, 6.75], [6.368, 8.67, 12.568], [8.202, 1.289, 9.11], [3.746, 3.795, 10.396], [1.189, 4.68, 8.101], [5.832, 3.13, 6.442], [1.974, 0.015, 12.491], [2.469, 7.542, 7.481], [9.342, 5.638, 5.553], [0.647, 6.738, 11.737], [4.088, 2.462, 11.252], [9.357, 4.074, 6.0], [6.7, 7.83, 8.466], [0.802, 9.751, 7.48], [0.921, 6.599, 10.124], [0.252, 5.694, 8.962], [4.373, 0.968, 5.902], [9.897, 6.681, 7.961], [2.63, 5.498, 6.018], [8.026, 6.668, 10.409], [3.447, 0.871, 8.903], [5.663, 2.695, 11.62], [0.844, 9.873, 10.062], [3.278, 2.296, 12.631], [9.754, 5.986, 12.147], [7.42, 2.819, 6.722], [1.883, 1.278, 8.72], [4.22, 5.259, 13.267], [0.444, 3.66, 5.912], [4.423, 2.023, 8.339], [1.805, 4.212, 6.644], [0.62, 0.262, 8.72], [7.89, 9.291, 12.439], [3.784, 10.035, 8.042], [9.432, 7.019, 6.421], [6.34, 7.835, 6.888], [5.494, 9.932, 13.112], [9.707, 4.753, 9.825], [6.555, 7.123, 9.936], [1.719, 5.939, 12.634], [8.34, 2.939, 5.314], [7.462, 1.465, 7.655], [3.372, 7.86, 13.088], [3.84, 1.038, 10.472], [2.515, 1.147, 13.563], [8.78, 5.385, 10.997], [3.33, 6.36, 12.544], [3.541, 6.37, 7.067], [8.438, 3.956, 7.398], [7.935, 0.048, 10.123], [2.795, 9.296, 5.744], [7.234, 2.821, 11.38], [5.598, 9.187, 6.324], [9.961, 0.265, 11.999], [0.24, 7.899, 5.878], [0.776, 9.837, 11.681], [8.148, 2.544, 22.193], [9.206, 0.744, 20.627], [10.461, 3.986, 18.723], [6.89, 7.887, 20.273], [8.147, 9.545, 22.194], [4.309, 0.791, 22.69], [4.02, 4.34, 20.651], [1.644, 6.04, 23.785], [8.191, 0.793, 24.15], [10.676, 6.042, 22.391], [10.675, 2.541, 22.393], [7.94, 2.413, 20.127], [2.938, 4.29, 24.161], [1.644, 2.54, 23.786], [1.302, 2.347, 18.931], [1.794, 4.801, 19.208], [6.826, 6.242, 18.326], [8.191, 4.292, 24.148], [6.898, 2.539, 23.78], [9.008, 2.524, 18.503], [9.561, 4.291, 22.678], [2.877, 9.433, 19.99], [3.033, 2.738, 19.856], [8.7, 2.494, 16.365], [0.498, 0.79, 24.206], [9.228, 9.237, 18.422], [6.816, 0.765, 19.662], [5.752, 0.789, 24.211], [8.808, 2.985, 14.484], [7.174, 0.667, 15.896], [1.644, 9.539, 23.786], [0.497, 4.291, 24.207], [2.898, 6.044, 22.204], [9.361, 4.229, 20.53], [8.095, 9.605, 20.068], [6.876, 4.143, 19.741], [5.541, 7.785, 18.816], [10.674, 9.54, 22.395], [1.057, 7.191, 17.082], [3.662, 0.854, 20.321], [5.422, 9.54, 22.398], [6.898, 6.039, 23.779], [2.938, 0.793, 24.162], [5.751, 7.789, 24.211], [8.34, 9.654, 16.638], [9.561, 0.79, 22.678], [9.623, 6.002, 18.652], [2.896, 2.545, 22.203], [8.149, 6.044, 22.193], [5.779, 4.475, 17.929], [8.879, 8.116, 15.67], [2.939, 7.792, 24.16], [4.31, 7.79, 22.688], [4.205, 3.154, 18.283], [8.087, 6.027, 19.972], [5.751, 4.29, 24.211], [8.19, 7.792, 24.148], [6.701, 9.171, 17.837], [10.728, 7.878, 18.791], [3.015, 6.055, 20.138], [0.497, 7.789, 24.208], [5.422, 2.54, 22.398], [6.254, 7.541, 13.699], [6.898, 9.539, 23.78], [9.562, 7.79, 22.678], [6.916, 3.313, 16.864], [4.22, 7.795, 20.553], [9.401, 7.806, 20.535], [5.422, 6.039, 22.396], [4.309, 4.29, 22.69], [2.896, 9.546, 22.204], [1.313, 9.725, 18.816], [4.161, 6.186, 18.458], [7.821, 1.56, 12.252], [6.178, 5.318, 14.265], [1.357, 0.811, 17.148], [10.128, 6.351, 15.578], [9.711, 0.689, 16.525], [3.569, 0.542, 14.626], [4.111, 9.25, 18.448], [4.316, 8.737, 14.769], [10.398, 2.982, 13.091], [1.703, 7.607, 20.11], [5.792, 1.433, 14.268], [5.382, 0.671, 17.848], [2.833, 5.311, 16.719], [5.035, 5.326, 16.185], [10.202, 3.915, 16.756]]}, "run_times": ["melt and quench of 2 cells with the learned potential PET-MAD, 64 runs (160 atoms): 1,930 to 5,071 s each on 4 vCPUs (AMD EPYC, Intel Xeon).", "r²SCAN relaxation, 128 runs (160 atoms): 90 to 915 s each on 16 vCPUs (AMD EPYC, Intel Xeon).", "HSE06 single point, 4 runs (160 atoms): 415 to 471 s each on 16 vCPUs (AMD EPYC)."]}